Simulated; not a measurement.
{"formula": "CaV2O6", "space_group": "C2/m", "property": "the gap in a hybrid made for molecules, with unscreened exchange at long range", "method": {"name": "a long-range corrected hybrid, starting from the crystal as relaxed in r²SCAN", "program": "dft", "settings": {"hybrid": "CAM-B3LYP"}, "run_in": "CAM-B3LYP", "as_run": ["The DFT code calculated the crystal as relaxed in r²SCAN, with no atom moved, in CAM-B3LYP, which has 19% exact exchange at short range and 65% at long range, with parameters fitted to molecules."], "in_general": "CAM-B3LYP (Yanai et al., 2004) and LC-ωPBE (Vydrov and Scuseria, 2006) lack a crystal's screening. Spin–orbit coupling and zero-point motion are left out. Allowing for those, in our tests CAM-B3LYP's gaps were 1 to 3 eV too wide in semiconductors and main-group oxides, and LC-ωPBE's 4 to 5, reaching 5 and 7 with partly filled d shells. CAM-B3LYP was within about 1 eV in alkali halides and alkaline-earth fluorides. The DFT code gives the levels and the moments. Our own scripts find the band edges, taking levels between the k-mesh's points from a like hybrid of shorter range."}, "notes": ["The DFT code calculated the crystal as relaxed in r²SCAN, with no atom moved, in CAM-B3LYP, which has 19% exact exchange at short range and 65% at long range, with parameters fitted to molecules."], "structure": {"cell": {"a": 10.114, "b": 3.636, "c": 7.131, "beta": 103.5}, "sites": [["Ca", "2a", 0, 0, 0], ["V", "4i", 0.2362, 0, 0.6712], ["O", "4i", 0.0902, 0, 0.7284], ["O", "4i", 0.246, 0, 0.3964], ["O", "4i", 0.3601, 0, 0.874]], "relaxed_in": "r²SCAN", "starting_structure": "a calculated one from the Materials Project"}, "values": {"band_gap_by_CAM-B3LYP_in_eV": 7.74}, "notes_on_the_results": {"notes": ["Band gap (CAM-B3LYP): 7.74 eV, indirect, from the zone-boundary point k = (1, 0, 0) to the zone-boundary point k = (0.5, 0.5, 0). The least direct gap is 7.78 eV, at the zone-boundary point k = (1, 0, 0). r²SCAN's own gap is 3.20 eV, and its least direct gap is 3.23 eV. Here k is in the reciprocal axes of the conventional cell."]}, "run_times": {"this_calculation": ["CAM-B3LYP single point (9 atoms, 50 k-points): 30 s on 16 vCPUs (Intel Xeon).", "The DFT code, double-range-separated hybrid single point with band energies (9 atoms, 50 k-points, bands at 6 k-points): 45 s on 16 vCPUs (AMD EPYC).", "Together these used 20 vCPU-minutes."]}}